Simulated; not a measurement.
{"formula": "AlN", "space_group": "P6_3mc", "property": "point defect", "of": {"defect": "interstitial Al"}, "method": {"name": "DD-RSH-CAM supercell at one k-point, with the atoms relaxed from where r²SCAN left them after a search in PBEsol, and corrected for its size, with r²SCAN's changes of energy in a larger supercell of 156 atoms", "program": "VASP 6.6.1, with our DFT code for the band gap and the permittivities, and pydefect 0.10.1 for the correction", "known_error": "This sort of defect wasn't checked systematically, but donors' levels deeper than 0.1 eV were 0.4 eV from measured ones on average, and anion vacancies' 0.2 eV; those tests had no larger supercell and no relaxation in the hybrid."}, "notes": ["Charges from +3 to −3 were calculated, in a supercell of 64 atoms whose images lie 9.6 Å apart. There, at one mean-value k-point, away from Γ, VASP relaxed 14 defect structures with PBEsol, and then, with r²SCAN, the best at each charge that the defect held. A relaxation stops, often at its first step in the second functional, once it is predicted to gain under 4 meV more in the first or 8 meV in the second, and that gain is counted. One that runs out of steps may have up to 50 meV left. The size correction (after Kumagai and Oba) uses a static permittivity of 7.7 to 9.1 by axis.", "Each charge's spin was chosen in PBEsol, at a k-point that splits degenerate levels, so a higher one may be the true one. Only the nearest neighbours are listed, so longer bonds may be left out.", "The remaining notes are on the crystal's structure and ground state.", "The gap in r²SCAN is typically 20 to 30% too narrow, by our tests."], "caution": "Some of these results are doubtful; see the notes after them.", "structure": {"cell": {"a": 3.107, "c": 4.979}, "sites": [["Al", "2b", "1/3", "2/3", 0], ["N", "2b", "1/3", "2/3", 0.3816]], "relaxed_in": "r²SCAN", "starting_structure": "a measured one from the Crystallography Open Database"}, "values": {"host_band_gap_eV": 6.47, "stable_charges": null, "transition_levels": [{"charges": "+3/+1", "above_valence_band_eV": 4.28, "below_conduction_band_eV": 2.19}, {"charges": "+1/0", "above_valence_band_eV": 5.58, "below_conduction_band_eV": 0.89}, {"charges": "0/-1", "above_valence_band_eV": null, "below_conduction_band_eV": null}, {"charges": "-1/-2", "above_valence_band_eV": null, "below_conduction_band_eV": null}]}, "ground_state": {"method": "r²SCAN", "program": "our DFT code", "energy_above_hull_meV_per_atom": 0, "magnetic_order": "none"}, "notes_on_the_results": {"notes": ["VASP then relaxed the perfect cell and seven of the defect's structures in DD-RSH-CAM, on the same lattice. The perfect cell's atoms hardly moved. The valence-band top is the perfect cell's highest level, moved by r²SCAN's step from its k-point to the true top, and the gap of 6.5 eV is DD-RSH-CAM's by our DFT code. DD-RSH-CAM's share of exact exchange falls from 100% at short range to 24% at long range, which is the inverse of the crystal's electronic permittivity, and is half way between at 0.3 Å.", "The study in r²SCAN has these doubts. The closed shell at a charge of −1 came out unstable beside a stable open one, from whose structure it wasn't started. So a lower form or spin of it may have been missed, and its energy and levels aren't settled. The hybrid started only from its structures, so a level beside a charge of −1 isn't settled here either.", "With r²SCAN, VASP also relaxed the states that are stable or nearly so in a larger supercell, of 156 atoms whose images lie 12.3 Å apart, and corrected them likewise. That changed their energies by −0.20 eV at +3, −0.20 eV at +2, −0.11 eV at +1, +0.03 eV at 0, −0.12 eV at −1 and −0.13 eV at −2. DD-RSH-CAM wasn't run in that cell, and its energies at those charges are given the same changes. A still larger cell might move a level by up to as much again, either way.", "As the Fermi level rises through the gap, the defect's charge seems to go from +3 to +1, then 0, then −1, then −2. (+3/+1) lies 4.28 eV above the valence-band top and 2.19 eV below the conduction-band bottom. It takes more than one electron at once, but there the charge +2 lies 0.04 eV higher, so near that a negative U isn't shown. (+1/0) lies 5.58 eV above the valence-band top and 0.89 eV below the conduction-band bottom. (0/−1) isn't settled, and came out 5.61 eV above the valence-band top and 0.86 eV below the conduction-band bottom. (−1/−2) isn't settled, and came out 6.44 eV above the valence-band top and 0.03 eV below the conduction-band bottom.", "Counting from the valence-band top, the study from r²SCAN's energies, in HSE06's gap of 5.6 eV, has (+3/+2) at 3.74 eV; (+2/+1) at 3.74 eV; (+1/0) at 5.06 eV; (0/−2) at 5.51 eV. That puts (+3/+2) 1.86 eV, (+2/+1) 1.86 eV, (+1/0) 0.54 eV and (0/−2) 0.09 eV below HSE06's conduction-band bottom. Not all of that study's levels are settled.", "At a charge of +3, it has 6 N at 1.91 to 2.25 Å and 3 Al at 2.32 Å. At a charge of +1, it has 3 N at 1.85 Å. At a charge of 0, with one unpaired electron and 57% of the atoms' spin on three N and two Al, it has 3 N at 1.85 to 2.02 Å, and one N atom has moved 0.9 Å off its site. At a charge of −1, it has 3 N at 1.89 to 2.11 Å and 1 Al at 2.22 Å, and one N atom has moved 1.0 Å off its site. At a charge of −2, with one unpaired electron and 33% of the atoms' spin on one Al, it has 3 N at 1.95 to 2.10 Å and 1 Al at 2.27 Å, and one Al atom has moved 0.7 Å away from it.", "The defect's own relaxation in DD-RSH-CAM gained 0.01 eV at +3, 0.01 eV at +2, 0.01 eV at +1, 0.02 eV at 0, 1.49 eV at −1, 0.02 eV at −2 and 0.03 eV at −3.", "The following capture's numbers are only for information, and aren't settled, since one of its two states isn't counted as stable. At a charge of +1 the defect can capture a hole from the valence-band top, which frees 4.23 eV. The atoms then move, by 2.3 amu^½ Å in mass-weighted distance, and give 1.25 eV to phonons, so the emission peaks at 2.98 eV. Of that relaxation, 0.26 eV is the correction for the cell's size, mostly for the ions' polarisation beyond it. The motion and its forces are only those within the cell. By the forces that set off that motion, the phonons' mean energy is 76 meV, and so the Huang–Rhys factor is 16. That makes the band 0.73 eV wide at half its height in the cold, and 0.77 eV at 300 K. The two states' parabolas cross 1.8 eV up, which is the classical barrier to capture without light. Any error in DD-RSH-CAM's gap passes into these energies. This capture is at the level (+2/+1), 4.23 eV above the valence-band top and 2.24 eV below the conduction-band bottom. That isn't among the levels above, since the state at a charge of +2 misses being stable by 0.04 eV where it comes nearest. In that state, with one unpaired electron and 40% of the atoms' spin on one Al, it has 3 N at 1.83 Å.", "That near the conduction-band bottom, and at so high a charge, (−1/−2) may not lie in the gap at all, given the error of the correction for the cell's size.", "The remaining notes are on the crystal's structure and ground state.", "Only estimates put some other structures of this formula higher, so one may still be lower. They rest partly on a stored DFT result in our DFT code's r²SCAN, and partly on structures that a learned potential relaxed, and DFT didn't."]}, "run_times": {"this_property": ["Our DFT code, r²SCAN DFPT permittivity and Born charges with their ground state (4 atoms, 320 k-points, 320-point k-mesh for the density and further k-points of its own for the field's response): 12 s on 4 vCPUs (Intel Xeon).", "Our DFT code, RPA@r²SCAN dielectric matrix at one q-point with its ground state (4 atoms, 18 k-points, 374 empty bands, 150 eV screening cutoff): 3 s on 4 vCPUs (AMD EPYC).", "Our DFT code, DD-RSH-CAM single point (4 atoms, 144 k-points): 3 s on 16 vCPUs (AMD EPYC).", "Our DFT code, r²SCAN single point (4 atoms, 320 k-points): 4 s on 4 vCPUs (AMD EPYC).", "Our DFT code, HSE06 single point (4 atoms, 144 k-points): 3 s on 16 vCPUs (AMD EPYC).", "Our DFT code, r²SCAN single point with band energies (4 atoms, 600 k-points, bands at 4 k-points): 4 s on 4 vCPUs (AMD EPYC).", "Our DFT code, r²SCAN DFPT Γ-point phonons, permittivity and Born charges with their ground state (4 atoms, 320 k-points, 320-point k-mesh for the density and further k-points of its own for the field's response): 8 s on 4 vCPUs (Intel Xeon).", "pydefect, finite-size charge corrections, 31 runs: 2 to 3 s each on 4 vCPUs, summing to 69 s.", "Its runs, timed or not, include those on the perfect crystal, and the semilocal search for the defect's structures."]}}